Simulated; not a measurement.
{"formula": "La2HgO2S2", "space_group": "P4_2/nmc", "property": "band gap", "method": {"name": "HSE06, without phonons or spin–orbit coupling, but for the values that name the coupling", "program": "dft", "known_error": "In our tests on 150 semiconductors to which it gave 1 to 4 eV, HSE06 missed the measured gap by 0.3 eV on average, and was up to about 1 eV too narrow in ionic ones."}, "notes": ["The change that spin–orbit coupling makes to the gap is from HSE06 made self-consistent with it."], "structure": {"origin_choice": 2, "cell": {"a": 4.024, "c": 17.957}, "sites": [["La", "4d", 0.25, 0.25, 0.0696], ["Hg", "2a", 0.75, 0.25, 0.75], ["O", "4c", 0.75, 0.25, 0.5015], ["S", "4d", 0.25, 0.25, 0.3413]], "relaxed_in": "r²SCAN", "starting_structure": "a calculated one, made by putting other elements into a structure from the Materials Project or the Crystallography Open Database and relaxing it with the learned potential PET-OMat"}, "values": {"band_gap_eV": 2.64, "gap_type": "direct", "valence_top_at": "Γ", "conduction_bottom_at": "Γ", "least_direct_gap_eV": 2.64, "band_gap_with_spin_orbit_eV": 2.61, "least_direct_gap_with_spin_orbit_eV": 2.61}, "ground_state": {"method": "r²SCAN", "program": "dft", "energy_above_hull_meV_per_atom": 22, "band_gap_eV": 2.03, "band_gap_with_spin_orbit_eV": 2.01, "magnetic_order": "none"}, "run_times": {"this_property": ["HSE06 single point with band energies (14 atoms, 36 k-points, bands at 3 k-points): 25 s on 16 vCPUs (Intel Xeon).", "HSE06 single point (14 atoms, 16 k-points): 8 s on 16 vCPUs (Intel Xeon).", "HSE06+SOC single point (14 atoms, 16 k-points): 89 s on 16 vCPUs (Intel Xeon).", "Together these used 33 vCPU-minutes."]}}